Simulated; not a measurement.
{"formula": "CoRu2Ga3", "space_group": "P4/mmm", "property": "relaxed structure and formation energy", "method": {"name": "r²SCAN", "program": "dft", "known_error": "On magnetic metals in our tests, it missed measured formation enthalpies by 0.08 eV per atom and volumes by 2% on average. Its competing phases and elements may have used any of our builds. Put on one zero, their energies agreed within 0.13 meV per atom in nine of ten, but about one magnetic run in fifty ended in another state."}, "notes": ["A learned potential took the relaxation's first steps, and DFT finished it. No distortion of lower symmetry was looked for, except any that an order of spins or orbitals brings, so the crystal may be unstable against one.", "The hull is built from a list of measured and predicted phases of these elements, in the same method. Most of those were relaxed by a learned potential and then loosely by DFT, which in a few left the potential's cell as it was.", "In our tests the cohesive energies of 22 transition metals missed by 0.4 eV per atom on average, and a compound carries its elements' errors in proportion.", "The states at the Fermi level are averaged over about 0.1 eV.", "A label such as Ga1 counts that element's sites, in the structure's order.", "The formation energy is relative to ferromagnetic fcc Co (lower in r²SCAN than its usual form), hcp Ru and α-Ga.", "Our list of phases has no other structure of this formula, so none was compared.", "r²SCAN puts the magnetic metals Cr, Fe and Co too low in energy beside many of their compounds, so one that has been made can seem unstable, most of all where that element is among its competing phases. In our tests, the formation energies of CoSb, Co₂P, Zr₂Co, HfCo₂, FeGe, FeSi and Cr₃Si lay about 0.1 to 0.2 eV per atom above measured ones, but those of Pt's alloys with Cr or Fe (CrPt₃, FePt, FePt₃ and Fe₃Pt) lay about as far below.", "r²SCAN can give a metal moments that are too large, or that the real one lacks, and can choose the wrong order."], "caution": "Some of these results are doubtful; see the notes after them.", "values": {"formation_energy_eV_per_atom": -0.276, "energy_above_hull_meV_per_atom": 54, "cohesive_energy_eV_per_atom": 4.58, "band_gap_eV": 0.0, "states_at_fermi_level_per_eV_per_atom": 0.62, "unenhanced_sommerfeld_coefficient_mJ_per_K2_per_mol_of_atoms": 1.45, "density_g_per_cm3": 10.06, "volume_Å3_per_atom": 12.94, "magnetic_order": "antiferromagnetic", "kind_of_order_is_decided_in_this_method": true, "net_moment_μB_per_formula_unit": 0.0, "dimensions_of_bonding": 3, "is_polar": false, "nearest_neighbours_Å": {"Co–Ga": 2.52, "Ru–Ga": 2.57}, "neighbours": {"Co": "8 Ga at 2.52 Å, 2 Ru at 2.88 Å and 4 Co at 2.97 Å", "Ru": "8 Ga (4 at 2.57 and 4 at 2.60 Å), 1 Co at 2.88 Å and 5 Ru (4 at 2.97 and 1 at 3.07 Å)", "Ga1": "8 Ru at 2.60 Å and 6 Ga (4 at 2.97 and 2 at 3.02 Å)", "Ga2": "4 Co at 2.52 Å, 4 Ru at 2.57 Å and 6 Ga (1 at 2.79, 4 at 2.97 and 1 at 3.02 Å)"}, "lowest_mixture_of_other_formulas": [{"formula": "RuGa2", "space_group": "Fddd", "share_of_atoms": 0.75, "formation_energy_eV_per_atom": -0.439, "structure_is_from": "the Materials Project"}, {"formula": "Co", "share_of_atoms": 0.167}, {"formula": "Ru", "share_of_atoms": 0.083}], "energy_above_that_mixture_meV_per_atom": 54}, "structure": {"cell": {"a": 2.967, "c": 8.819}, "sites": [["Co", "1a", 0, 0, 0], ["Ru", "2g", 0, 0, 0.326], ["Ga", "1d", 0.5, 0.5, 0.5], ["Ga", "2h", 0.5, 0.5, 0.1581]], "relaxed_in": "r²SCAN", "before_relaxation": {"source": "a calculated one from the Alexandria database", "space_group": "P4/mmm", "cell": {"a": 2.992, "c": 8.92}, "sites": [["Co", "1a", 0, 0, 0], ["Ru", "2g", 0, 0, 0.3265], ["Ga", "1d", 0.5, 0.5, 0.5], ["Ga", "2h", 0.5, 0.5, 0.1577]]}}, "notes_on_the_results": {"notes": ["The relaxed crystal is itself among the listed phases, one from Alexandria.", "In its magnetic order, a distortion strains the crystal by up to 0.6%, which is averaged out in the structure that is given."]}, "run_times": {"relaxation_and_ground_state": ["The learned potential PET-OMat, first guess at the structure, which DFT may not use (6 atoms): 10 s on 4 vCPUs (AMD EPYC).", "r²SCAN single point, 11 runs: from 6 s (6 atoms, 392 k-points, light settings) to 27 s (6 atoms, 1,152 k-points, spin-polarised) on 4 vCPUs (AMD EPYC), summing to 2.6 min.", "r²SCAN single point, 4 runs (spin-polarised): from 9 s (12 atoms, 528 k-points) to 24 s (24 atoms, 128 k-points, light settings) on 16 vCPUs (AMD EPYC), summing to 73 s.", "r²SCAN relaxation, 2 runs (spin-polarised): 12 s (6 atoms, 486 k-points, 5 steps) and 17 s (12 atoms, 280 k-points, 6 steps) on 16 vCPUs (AMD EPYC).", "r²SCAN single point, 2 runs (12 atoms, spin-polarised, light settings): 24 s (200 k-points) and 37 s (196 k-points) on 4 vCPUs (AMD EPYC).", "r²SCAN single point with band energies (12 atoms, 528 k-points, bands at 254 k-points, spin-polarised): 26 s on 16 vCPUs (AMD EPYC).", "Together these used 49 vCPU-minutes."]}}